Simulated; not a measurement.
{"formula": "MgScAlO4", "space_group": "R3m", "property": "Pockels effect", "method": {"name": "r²SCAN perturbation theory for χ⁽²⁾, the Raman tensors, the Born charges and the vibrations at Γ, in a clamped cell at 0 K and at low optical frequency", "program": "The DFT code, with our own scripts for combining those by Veithen, Gonze and Ghosez's formula", "known_error": "In our tests on ten bulk crystals with gaps over 1.5 eV in r²SCAN, a main entry was typically 16% from the measured one and 0.6 to 1.3 times it, but three or four times off against films of AlN and GaN, and other entries were rougher."}, "notes": ["r is in Voigt's notation, with x along a and z along c. Symmetry gives the entries that aren't listed, and all change sign in the inverted crystal.", "Each largest value is over all polarisations of the light and directions of the field. The field's sense, which isn't given, is the one that makes r positive, and its parts' signs follow that.", "A field E changes the refractive index n by −n³rE/2.", "The remaining notes are on the crystal's structure and ground state.", "The gap in r²SCAN is typically 20 to 30% too narrow, by our tests."], "values": {"largest_r_pm_per_V": 0.9, "largest_n3r_pm_per_V": 6.03, "largest_n3r_over_the_permittivity_along_the_field_pm_per_V": 0.49, "of_the_largest_r": {"light_polarised": "along a", "field": "at θ = 73° from z and φ = −90° from x", "electrons_part_pm_per_V": 0.3, "ions_part_pm_per_V": 0.61, "clamped_permittivity_along_the_field": 12.3, "vibrations_that_give_most": [{"frequency_cm-1": 329, "part_pm_per_V": 1.14, "kinetic_energy": "74% on O and 23% on Sc"}, {"frequency_cm-1": 426, "part_pm_per_V": -0.48, "kinetic_energy": "94% on O"}]}, "r_pm_per_V": {"r22": 0.86, "r33": 0.59, "r13": 0.27, "r51": -0.01}, "electrons_parts_pm_per_V": {"r22": 0.29, "r33": 0.27, "r13": 0.06, "r51": 0.07}, "ions_parts_pm_per_V": {"r22": 0.57, "r33": 0.32, "r13": 0.21, "r51": -0.08}, "refractive_indices_for_light_polarised": {"across c": 1.882, "along c": 1.778}}, "measured": ["Measured on ScAlMgO4 (YbFe2O4 type, R-3m): refractive index 1.8237 (single crystal, at 900 nm, in the basal plane, variable angle spectroscopic ellipsometry).", "Measured on ScAlMgO4 (YbFe2O4 type, R-3m): refractive index 1.7573 (single crystal, at 900 nm, along c, variable angle spectroscopic ellipsometry).", "Measured on MgScAlO4 (R-3m): refractive index 1.8148 (at 1690 nm, in the basal plane, Mueller-matrix ellipsometry)."], "structure": {"cell": {"a": 3.241, "c": 24.816}, "sites": [["Mg", "3a", 0, 0, 0], ["Sc", "3a", 0, 0, 0.2125], ["Al", "3a", 0, 0, 0.4301], ["O", "3a", 0, 0, 0.0959], ["O", "3a", 0, 0, 0.355], ["O", "3a", 0, 0, 0.5046], ["O", "3a", 0, 0, 0.9203]], "relaxed_in": "r²SCAN", "starting_structure": "a calculated one from the Materials Project"}, "ground_state": {"method": "r²SCAN", "program": "dft", "energy_above_hull_meV_per_atom": 54, "magnetic_order": "none"}, "notes_on_the_results": {"notes": ["The electrons' response keeps r²SCAN's own gap, which is about 5.1 eV on its k-mesh, though a mesh can miss the band edges. The cell is clamped, as above its acoustic resonances, so the part that a piezoelectric strain adds is left out.", "The product n³r is largest for about the same light and field as r.", "The ratio of n³r to the clamped permittivity along the field is largest for about the same light and field as r."]}, "run_times": {"this_property": ["r²SCAN DFPT Raman tensors and χ⁽²⁾ with their ground state (7 atoms, 5×5×5 k-mesh, 7×7×7 k-mesh for the density and further k-points of its own for the field's response): 13 s on 16 vCPUs (Intel Xeon).", "r²SCAN DFPT Γ-point phonons, permittivity and Born charges with their ground state (7 atoms, 121 k-points, further k-points of its own for the field's response): 21 s on 4 vCPUs (Intel Xeon 6975P-C).", "Together these used 4.9 vCPU-minutes."]}}